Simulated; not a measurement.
{"formula": "BeAlSiO4(OH)", "space_group": "P2_1/c", "property": "relaxed structure and ground state", "method": {"name": "B3LYP", "program": "dft", "in_general": "The crystal is relaxed with density functional theory in a plane-wave PAW code, using B3LYP, a hybrid functional that was fitted to molecules, with a fifth of exact exchange, with spin. DFT starts from a learned potential's guess (PET-MAD or PET-OMat) where that lies near the starting structure, and from the starting structure too where the guess goes far. A few collinear magnetic orders are tried wherever a moment survives, and the relaxation keeps the starting symmetry unless such an order lowers it. All this is at 0 K, for perfectly ordered crystals, without zero-point energy, spin–orbit coupling, a Hubbard U or long-range dispersion forces. Here r²SCAN relaxes each crystal first and searches its magnetic orders. B3LYP then relaxes it again on a coarser k-mesh, and its energy is corrected to the usual mesh by the change that r²SCAN shows between the two. In HSE06, where we tested it, that leaves an error of about 2 meV per atom in an insulator, and up to 20 in a metal. Where both functionals give a crystal no moments and a gap of over 0.15 eV, and r²SCAN shows that the coarser mesh displaces its structure, that is corrected in the same way."}, "values": {"volume_Å3_per_atom": 8.83, "density_g_per_cm3": 3.03, "formation_energy_eV_per_atom": -2.815, "band_gap_eV": 7.77, "least_direct_gap_eV": 7.91, "magnetic_order": "none"}, "structure": {"cell": {"a": 4.659, "b": 14.439, "c": 4.803, "beta": 100.42}, "sites": [["Be", "4e", 0.0438, 0.1989, 0.3244], ["Al", "4e", 0.4565, 0.5552, 0.2496], ["H", "4e", 0.5105, 0.2037, 0.4718], ["Si", "4e", 0.0363, 0.6008, 0.6779], ["O", "4e", 0.0216, 0.6999, 0.8437], ["O", "4e", 0.152, 0.6238, 0.3815], ["O", "4e", 0.2651, 0.5341, 0.8822], ["O", "4e", 0.2858, 0.0522, 0.9005], ["O", "4e", 0.3773, 0.1673, 0.3393]], "relaxed_in": "B3LYP", "starting_structure": "a measured one from the Crystallography Open Database", "before_relaxation": {"space_group": "P2_1/c", "cell": {"a": 4.634, "b": 14.322, "c": 4.78, "beta": 100.31}, "sites": [["Be", "4e", 0.0429, 0.1994, 0.3259], ["Al", "4e", 0.4571, 0.5553, 0.2488], ["H", "4e", 0.489, 0.198, 0.437], ["Si", "4e", 0.0364, 0.6003, 0.6775], ["O", "4e", 0.0248, 0.6998, 0.8431], ["O", "4e", 0.1521, 0.623, 0.38], ["O", "4e", 0.263, 0.5324, 0.8818], ["O", "4e", 0.2887, 0.0531, 0.8994], ["O", "4e", 0.3794, 0.168, 0.3404]]}}, "measured": ["Measured at an unlisted temperature: a = 4.634 Å, b = 14.322 Å, c = 4.780 Å and β = 100.31° (Hazen et al., American Mineralogist 71, 977, 1986; COD 9001014). The relaxed volume is 1.8% larger. In the measured cell, the relaxed fractional coordinates put every atom but H within 0.03 Å of its measured place, and every H within 0.20 Å. A measured place of H is often rough, above all where it was found with X-rays, which hardly see H and put it too near the atom that it is bonded to."], "notes_on_the_results": {"notes": ["Relaxed BeAlSiO₄(OH): space group P2_1/c, 36 atoms in the primitive cell, 8.83 Å³ per atom, 3.03 g/cm³", "Neighbours: Be has 4 O at 1.61 to 1.68 Å [BeO₄ tetrahedron, angles 105 to 114°]. Al has 6 O at 1.85 to 2.01 Å [AlO₆ octahedron, angles 80 to 99°]. H has 1 O at 0.96 Å, and faces 1 O at 2.20 Å (O–H···O 137°). Si has 4 O (1 at 1.63 and 3 at 1.64 Å) [SiO₄ tetrahedron]. O1 has 1 Si at 1.64 Å and 2 Be at 1.67 and 1.68 Å. O2 has 1 Be at 1.63 Å, 1 Si at 1.64 Å and 1 Al at 1.93 Å. O3 and O4 have 1 Si at 1.63 to 1.64 Å and 2 Al at 1.85 to 2.01 Å. O5 has 1 H at 0.96 Å, 1 Be at 1.61 Å and 1 Al at 1.88 Å. The shortest Be–Si distance is 2.76 Å, Be–Be 2.82 Å, Al–Al 2.85 Å, Be–Al 3.09 Å, Al–Si 3.14 Å and Si–Si 3.36 Å.", "DFT ends in this structure both from the starting structure and from a learned potential's guess. Those two relaxations were in r²SCAN, from whose result B3LYP went on.", "Formation energy: −2.815 eV per atom, from hcp Be (space group P6_3/mmc), fcc Al (space group Fm-3m), H₂ molecules, Si (space group Fd-3m) and O₂ molecules.", "Magnetism: no moments.", "r²SCAN had relaxed the crystal to 8.67 Å³ per atom.", "Band gap (B3LYP): 7.77 eV, indirect, from the zone-boundary point k = (0, 0, 0.5) to Γ. The least direct gap is 7.91 eV, at Γ. On this structure r²SCAN's gap is 6.22 eV, and its least direct gap is 6.36 eV. Here k is in the reciprocal axes of the conventional cell."]}, "run_times": {"this_calculation": ["The learned potential PET-MAD, first guess at the structure, which DFT may not use (36 atoms): 20 s on 4 vCPUs (AMD EPYC).", "r²SCAN single point, 4 runs (36 atoms): from 7 s to 19 s (both of those: 120 k-points) on 16 vCPUs, summing to 45 s.", "r²SCAN single point (36 atoms, 12 k-points): 7 s on 4 vCPUs (Intel Xeon).", "r²SCAN relaxation, 2 runs (36 atoms): 6 s (30 k-points, 5 steps) and 6 s (24 k-points, 7 steps) on 16 vCPUs (AMD EPYC).", "B3LYP relaxation (36 atoms, 12 k-points, 6 steps): 24 s on 16 vCPUs (AMD EPYC).", "r²SCAN single point with band energies, 2 runs (36 atoms, 30 k-points): 8 s (bands at 20 k-points) and 60 s (bands at 82 k-points) on 16 vCPUs.", "B3LYP single point (36 atoms, 16 k-points): 20 s on 16 vCPUs (Intel Xeon).", "Together these used 47 vCPU-minutes."]}}